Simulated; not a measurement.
{"material": "BiClTe on MgPSe₃", "family": "stacked monolayers of unlike semiconductors", "design": {"first": "MgPSe3", "second": "BiClTe"}, "what": "The band offsets of one monolayer on another. The barrier for an electron is the second sheet's conduction edge less the first's, and for a hole the first's valence edge less the second's. Where a sheet's two faces are of different elements, the one named last faces the other sheet. A polar sheet's free structure may be given either way up. No sheet's stability was tested. Structures are Cartesian, in Å.", "method": "The programs are VASP 6.6.1 (our patched build r9) and our DFT code, both without spin polarisation. Each free sheet is relaxed in r²SCAN+rVV10 in VASP, within its structure type, after a rough relaxation in PBEsol. Its band edges against the vacuum are from HSE06 in VASP, plus a shift by spin–orbit coupling. Its r²SCAN edges, which are given for comparison, are also VASP's, without the coupling. For MgPSe₃, the spin–orbit shift is from r²SCAN in VASP. For BiClTe, the spin–orbit shift is the difference between HSE06's bands with and without the coupling, in our DFT code. That sheet's bands are then interpolated onto a finer k-mesh, with the help of r²SCAN's bands with the coupling, also from our DFT code. The rise in the vacuum level across BiClTe is from HSE06 in VASP, plus what the coupling adds to it in our DFT code's HSE06. A slightly strained common cell gives the spacing, the binding and the dipole that joining makes, which is added to the offsets. The stack is relaxed in r²SCAN+rVV10 in VASP, with no dipole correction. Its binding and dipole are from single points in r²SCAN+rVV10 in our DFT code, with a dipole correction and without spin–orbit coupling. The common cell stands for a twisted or incommensurate stack, on which the spacing and binding depend. The sheets' mixing of states and screening of each other are left out, as are excitons, and an alloy is one ordered cell. The check against measurements used only VASP, with spin–orbit shifts from r²SCAN, so the steps in our DFT code are untested against measurement.", "check_against_measurements": {"summary": "No barrier for electrons was scored against a measurement in this family. Five between dichalcogenides of Mo, W or Pt were missed by 0.07 eV on average (Baranowski 2017, Li 2021, Catanzaro 2023, Zhao 2024, Zhang 2025). The one that was found for another sheet, from MoS₂ into BN, is converted from two measurements for holes that disagree (Xing 2020, Huberich 2026), and the calculation is 1.3 eV under their mean. The barrier for holes failed its check, mostly through doubtful measurements that it missed by up to 2.8 eV, as from WSe₂ into SnS₂ (Zribi 2019). It was 0.4 to 0.5 eV too small into BN from three dichalcogenides (Ulstrup 2019, Sushko 2020, Magorrian 2022), and 0.4 too large from MoSe₂ into PbI₂ (Xiao 2020). From WS₂ into GaS it is 0.97 eV, against 0.58 for stoichiometric GaS and 0.92 for a sulphur-poor film (Lu 2021). The least change below is a guess from those misses. No binding energy was checked.", "properties": {"barrier for electrons": {"bar": "unchecked", "least_change_taken_as_resolved": "0.6 eV"}}, "failed": {"barrier for holes": "an error in a change of 1.12 eV, against a bar of 0.35 and 1.07 for predicting no change, mostly through three doubtful measurements among nine"}}, "first": {"name": "MgPSe3", "formula": "MgPSe3", "structure_type": "a honeycomb of cations around pairs of P, like FePS₃", "edges_against_the_facing_vacuum_eV": {"r2SCAN": {"valence": -6.243, "conduction": -3.747}, "HSE06": {"valence": -6.587, "conduction": -3.539}, "HSE06_with_spin_orbit_shift": {"valence": -6.573, "conduction": -3.535}}, "edges_in_this_cell's_zone": ["K", "K"], "gap_eV": 3.039, "least_direct_gap_eV": 3.039, "vacuum_rise_from_far_to_facing_side_eV": -0.0, "before_relaxing": {"symbols": ["Mg", "Mg", "Se", "Se", "Se", "Se", "Se", "Se", "P", "P"], "cell": [[6.404, 0.0, 0.0], [-3.202, 5.546027, 0.0], [0.0, 0.0, 17.430287]], "positions": [[0.0, 0.0, 8.74005], [3.202, 1.848676, 8.690238], [1.034246, 1.860877, 7.0], [-1.07331, 1.883431, 10.430287], [-2.107556, 3.719905, 7.0], [-1.034246, 5.533825, 10.430287], [1.07331, 5.511272, 7.0], [2.107556, 3.674797, 10.430287], [0.0, 3.697351, 7.608513], [0.0, 3.697351, 9.821775]]}, "relaxed": {"symbols": ["Mg", "Mg", "Se", "Se", "Se", "Se", "Se", "Se", "P", "P"], "cell": [[6.390194, -0.0, 0.0], [-3.195097, 5.53407, 0.0], [0.0, 0.0, 17.432024]], "positions": [[0.0, 0.0, 8.762135], [3.195097, 1.84469, 8.66989], [1.029954, 1.853547, 7.0], [5.315292, 1.879497, 10.432025], [-2.104855, 3.715331, 7.0], [2.165143, -0.008857, 10.432025], [1.074901, 5.499263, 7.0], [2.104855, 3.663429, 10.432025], [0.0, 3.68938, 7.608555], [0.0, 3.68938, 9.82347]]}}, "second": {"name": "BiClTe", "formula": "BiTeCl", "structure_type": "octahedra, like CdI₂", "edges_against_the_facing_vacuum_eV": {"r2SCAN": {"valence": -6.131, "conduction": -3.958}, "HSE06": {"valence": -6.347, "conduction": -3.876}, "HSE06_with_spin_orbit_shift": {"valence": -5.883, "conduction": -4.546}}, "edges_in_this_cell's_zone": ["Γ", "Γ"], "gap_eV": 1.337, "least_direct_gap_eV": 1.337, "vacuum_rise_from_far_to_facing_side_eV": -1.3, "before_relaxing": {"symbols": ["Cl", "Bi", "Te"], "cell": [[3.7752, 0.0, 0.0], [-1.8876, 3.269419, 0.0], [0.0, 0.0, 17.550974]], "positions": [[0.0, 2.179613, 7.0], [0.0, 0.0, 8.489593], [1.8876, 1.089806, 10.550974]]}, "relaxed": {"symbols": ["Cl", "Bi", "Te"], "cell": [[4.247868, 0.0, 0.0], [-2.123934, 3.678762, 0.0], [0.0, 0.0, 17.38931]], "positions": [[-0.0, 2.452508, 7.0], [-0.0, 0.0, 8.623537], [2.123934, 1.226254, 10.38931]]}}, "alignment": "type I, with both carriers lowest in BiClTe", "barriers_from_first_into_second_eV": {"electron": -0.972, "hole": -0.73}, "stack": {"principal_strains": [[-0.0014, -0.0014], [0.0014, 0.0014]], "spacing_A": 3.735, "rigid_binding_meV_per_A2": 11.25, "rise_of_second_sheet_by_the_dipole_eV": 0.04, "before_relaxing": {"symbols": ["Mg", "Mg", "Se", "Se", "Se", "Se", "Se", "Se", "P", "P", "Mg", "Mg", "Se", "Se", "Se", "Se", "Se", "Se", "P", "P", "Mg", "Mg", "Se", "Se", "Se", "Se", "Se", "Se", "P", "P", "Mg", "Mg", "Se", "Se", "Se", "Se", "Se", "Se", "P", "P", "Cl", "Bi", "Te", "Cl", "Bi", "Te", "Cl", "Bi", "Te", "Cl", "Bi", "Te", "Cl", "Bi", "Te", "Cl", "Bi", "Te", "Cl", "Bi", "Te", "Cl", "Bi", "Te", "Cl", "Bi", "Te"], "cell": [[12.76201, 0.0, 0.0], [-6.381005, 11.052224, 0.0], [0.0, 0.0, 24.250335]], "positions": [[0.0, 0.0, 8.762135], [3.190502, 1.842037, 8.66989], [1.028473, 1.850882, 7.0], [5.307649, 1.876794, 10.432025], [-2.101828, 3.709988, 7.0], [-4.218976, 11.04338, 10.432025], [1.073355, 5.491355, 7.0], [2.101828, 3.658161, 10.432025], [-0.0, 3.684075, 7.608555], [-0.0, 3.684075, 9.82347], [-3.190503, 5.526112, 8.762135], [-0.0, 7.368149, 8.66989], [-2.16203, 7.376994, 7.0], [2.117146, 7.402906, 10.432025], [-5.292331, 9.2361, 7.0], [-1.028473, 5.517268, 10.432025], [-2.117148, 11.017467, 7.0], [-1.088675, 9.184273, 10.432025], [-3.190503, 9.210187, 7.608555], [-3.190503, 9.210187, 9.82347], [6.381005, 0.0, 8.762135], [9.571507, 1.842037, 8.66989], [7.409478, 1.850882, 7.0], [-1.073356, 1.876794, 10.432025], [4.279176, 3.709988, 7.0], [2.162029, 11.04338, 10.432025], [7.45436, 5.491355, 7.0], [8.482833, 3.658161, 10.432025], [6.381005, 3.684075, 7.608555], [6.381005, 3.684075, 9.82347], [3.190502, 5.526112, 8.762135], [6.381005, 7.368149, 8.66989], [4.218975, 7.376994, 7.0], [-4.263859, 7.402906, 10.432025], [1.088674, 9.2361, 7.0], [5.352532, 5.517268, 10.432025], [4.263857, 11.017467, 7.0], [5.29233, 9.184273, 10.432025], [3.190502, 9.210187, 7.608555], [3.190502, 9.210187, 9.82347], [-1.817002, 6.310124, 17.250335], [-3.944004, 7.538149, 15.626798], [8.818006, 5.0821, 13.861025], [2.437001, 6.310124, 17.250335], [0.31, 7.538149, 15.626798], [0.31, 5.0821, 13.861025], [6.691005, 6.310124, 17.250335], [4.564003, 7.538149, 15.626798], [4.564003, 5.0821, 13.861025], [0.31, 2.62605, 17.250335], [-1.817002, 3.854075, 15.626798], [10.945008, 1.398025, 13.861025], [4.564003, 2.62605, 17.250335], [2.437001, 3.854075, 15.626798], [2.437002, 1.398025, 13.861025], [8.818006, 2.62605, 17.250335], [6.691005, 3.854075, 15.626798], [6.691005, 1.398025, 13.861025], [-3.944004, 9.994199, 17.250335], [0.31, 0.17, 15.626798], [6.691004, 8.766174, 13.861025], [0.31, 9.994199, 17.250335], [4.564003, 0.17, 15.626798], [-1.817002, 8.766174, 13.861025], [4.564003, 9.994199, 17.250335], [8.818007, 0.17, 15.626798], [2.437001, 8.766174, 13.861025]]}, "relaxed": {"symbols": ["Mg", "Mg", "Se", "Se", "Se", "Se", "Se", "Se", "P", "P", "Mg", "Mg", "Se", "Se", "Se", "Se", "Se", "Se", "P", "P", "Mg", "Mg", "Se", "Se", "Se", "Se", "Se", "Se", "P", "P", "Mg", "Mg", "Se", "Se", "Se", "Se", "Se", "Se", "P", "P", "Cl", "Bi", "Te", "Cl", "Bi", "Te", "Cl", "Bi", "Te", "Cl", "Bi", "Te", "Cl", "Bi", "Te", "Cl", "Bi", "Te", "Cl", "Bi", "Te", "Cl", "Bi", "Te", "Cl", "Bi", "Te"], "cell": [[12.76201, 0.0, 0.0], [-6.381005, 11.052224, 0.0], [0.0, 0.0, 24.561559]], "positions": [[0.000109, -0.001008, 8.766049], [3.190608, 1.842312, 8.682664], [1.031677, 1.848427, 7.002616], [5.300945, 1.877723, 10.437839], [-2.10525, 3.708538, 7.001644], [-4.221282, 11.039655, 10.442797], [1.075098, 5.495585, 7.0], [2.10394, 3.661114, 10.445573], [0.000789, 3.685645, 7.603858], [0.001567, 3.687051, 9.821697], [9.571432, 5.525688, 8.765518], [0.000405, 7.367847, 8.681809], [-2.159749, 7.373796, 7.000576], [2.117213, 7.39394, 10.435198], [-5.296494, 9.234733, 7.002635], [-1.038168, 5.51895, 10.435182], [-2.117089, 11.021446, 7.00141], [-1.080073, 9.190334, 10.42444], [-3.190097, 9.209512, 7.604118], [-3.189692, 9.208744, 9.822045], [6.381186, -0.000178, 8.765521], [9.57133, 1.84161, 8.682029], [7.411989, 1.847109, 7.001279], [-1.067912, 1.876998, 10.434165], [4.275339, 3.709505, 7.001355], [2.159307, 11.043746, 10.44699], [7.456522, 5.494476, 7.001365], [8.483767, 3.653705, 10.438972], [6.381186, 3.68355, 7.603587], [6.381241, 3.682976, 9.82086], [3.189374, 5.525683, 8.765631], [6.381771, 7.368199, 8.681936], [4.222022, 7.374841, 7.001753], [-4.259677, 7.39998, 10.447025], [1.08507, 9.235594, 7.000491], [5.356922, 5.522564, 10.428091], [4.264797, 11.021006, 7.002814], [5.290019, 9.187157, 10.44493], [3.189586, 9.209842, 7.604849], [3.188235, 9.209672, 9.823888], [-1.81254, 6.307547, 17.56089], [-3.944419, 7.538626, 15.939778], [8.819015, 5.08804, 14.171118], [2.439412, 6.315375, 17.560608], [0.310488, 7.53826, 15.940512], [0.315634, 5.079954, 14.173142], [6.68447, 6.308208, 17.561458], [4.56433, 7.538605, 15.939589], [4.557177, 5.077965, 14.177939], [0.307044, 2.621878, 17.560596], [-1.817629, 3.853583, 15.939283], [10.938725, 1.393325, 14.1769], [4.567336, 2.62447, 17.560778], [2.437478, 3.853438, 15.939669], [2.437975, 1.403583, 14.171222], [8.815902, 2.628621, 17.561507], [6.69094, 3.853064, 15.93981], [6.69653, 1.395897, 14.171057], [-3.945081, 10.000694, 17.561559], [0.310181, 0.169594, 15.939307], [6.696023, 8.764827, 14.170134], [0.30636, 9.994202, 17.561232], [4.563639, 0.171196, 15.939966], [-1.823915, 8.762538, 14.179485], [4.566586, 9.992963, 17.560757], [8.818129, 0.17061, 15.939832], [2.438355, 8.77234, 14.173129]]}}, "run_times": ["HSE06 bands of a free sheet in our DFT code, on 12×12 k-points (3 atoms): 20 s on 16 vCPUs (Intel Xeon).", "HSE06 bands of a free sheet with spin–orbit coupling in our DFT code, on 12×12 k-points (3 atoms): 348 s on 16 vCPUs (Intel Xeon).", "r²SCAN bands of a free sheet with spin–orbit coupling in our DFT code, on 24×24 k-points (3 atoms): 67 s on 16 vCPUs (AMD EPYC).", "single point in r²SCAN+rVV10, in our DFT code (67 atoms): 70 s on 16 vCPUs (Intel Xeon).", "single point in r²SCAN+rVV10, in our DFT code, 2 runs (27 to 40 atoms): 25 to 33 s each on 8 vCPUs (AMD EPYC, Intel Xeon)."]}